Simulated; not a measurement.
{"formula": "Cu2ZnSiS4", "space_group": "Pmn2_1", "property": "Bader charges", "method": {"name": "r²SCAN, with Bader's analysis of the density", "program": "our DFT code", "known_error": "In our tests on over 100 crystals, our DFT code's and VASP's mean charges of an element differed by 0.01 e in the median, and by about 0.3 e at most, in perchlorates, where our DFT code's match a calculation with all the electrons."}, "notes": ["A Bader charge is not an oxidation state: in a salt it's usually smaller, and in an alloy it also counts how the atoms share the space.", "Our own script averages the atoms' charges, and gives any maximum of the density on a bond between two like atoms of a non-metal or metalloid to those atoms.", "The remaining notes are on the crystal's structure and ground state.", "r²SCAN puts Cu's and Ag's filled d levels too high, so such a compound's gap is typically 0.6 to 1.1 eV too narrow, and can close."], "structure": {"cell": {"a": 7.311, "b": 6.411, "c": 6.116}, "sites": [["Cu", "4b", 0.248, 0.1718, 0], ["Zn", "2a", 0, 0.3482, 0.4907], ["Si", "2a", 0, 0.6703, 0.9897], ["S", "2a", 0, 0.3554, 0.8739], ["S", "2a", 0, 0.6803, 0.3405], ["S", "4b", 0.2371, 0.8341, 0.8712]], "relaxed_in": "r²SCAN", "starting_structure": "a measured one from the Crystallography Open Database"}, "values": {"mean_charges_e": {"Cu": 0.54, "Zn": 0.97, "Si": 2.63, "S": -1.17}, "mean_basin_volumes_Å3": {"Cu": 13.6, "Zn": 12.9, "Si": 6.1, "S": 24.3}}, "ground_state": {"method": "r²SCAN", "program": "our DFT code", "energy_above_hull_meV_per_atom": 0, "magnetic_order": "none"}, "run_times": {"this_property": ["Our DFT code, r²SCAN single point with Bader charges (16 atoms, 150 k-points): 27 s on 4 vCPUs (AMD EPYC)."]}}